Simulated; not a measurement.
{"formula": "WB2", "space_group": "P6_3/mmc", "property": "relaxed structure and ground state", "method": {"name": "vdW-DF2", "program": "VASP 6.6.1", "in_general": "The crystal is relaxed with density functional theory in VASP, a plane-wave PAW code, using vdW-DF2, a nonlocal van der Waals functional, with spin. DFT starts from a learned potential's guess (PET-MAD or PET-OMat) where that lies near the starting structure, and from the starting structure too where the guess goes far. A few collinear magnetic orders are tried wherever a moment survives, and the relaxation keeps the starting symmetry unless such an order lowers it. All this is at 0 K, for perfectly ordered crystals, without zero-point energy, spin–orbit coupling or a Hubbard U. VASP gives the energies, forces and stresses, and our own optimiser moves the atoms and the cell, with the stress corrected for the finite cutoff.", "caveats": ["This compound was long called W₂B₅, but is now known to be W₂B₄."]}, "structure": {"cell": {"a": 3.042, "c": 14.388}, "sites": [["W", "4f", "1/3", "2/3", 0.6336], ["B", "2b", 0, 0, 0.25], ["B", "2c", "1/3", "2/3", 0.25], ["B", "4f", "1/3", "2/3", 0.0214]], "relaxed_in": "vdW-DF2", "starting_structure": "a calculated one from the Materials Project", "before_relaxation": {"space_group": "P6_3/mmc", "cell": {"a": 3.015, "c": 13.957}, "sites": [["W", "4f", "1/3", "2/3", 0.6356], ["B", "2b", 0, 0, 0.25], ["B", "2c", "1/3", "2/3", 0.25], ["B", "4f", "1/3", "2/3", 0.0233]]}}, "values": {"volume_Å3_per_atom": 9.61, "density_g_per_cm3": 11.84, "formation_energy_eV_per_atom": -0.175, "band_gap_eV": 0.0, "magnetic_order": "none"}, "measured": ["Measured at an unlisted temperature: a = 2.983 Å and c = 13.879 Å (Arkiv foer Kemi 30, 115, 1969; COD 1510852). The relaxed volume is 7.8% larger. In the measured cell, the relaxed fractional coordinates put every atom within 0.06 Å of its measured place."], "notes_on_the_results": {"notes": ["Relaxed WB₂: space group P6_3/mmc, 12 atoms in the primitive cell, 9.61 Å³ per atom, 11.84 g/cm³", "Neighbours: W has 10 B (1 at 2.23, 3 at 2.39 and 6 at 2.43 Å) and 7 W (6 at 3.04 and 1 at 3.35 Å). B1 has 3 B at 1.76 Å and 6 W at 2.43 Å. B2 has 3 B at 1.76 Å and 6 W at 2.43 Å. B3 has 3 B at 1.86 Å and 4 W (1 at 2.23 and 3 at 2.39 Å).", "Formation energy: −0.175 eV per atom, from bcc W (space group Im-3m) and α-rhombohedral B (space group R-3m).", "Magnetism: no moments. No lower state came from starting with parallel spins.", "Band gap (vdW-DF2): none, so it is a metal. Its electrons could fill whole bands, but these overlap the next by at least 1.97 eV. The density of states at the Fermi level, averaged over about 0.1 eV, is 0.30 per eV per atom."]}, "run_times": {"this_calculation": ["The learned potential PET-MAD, first guess at the structure, which DFT may not use (12 atoms): 14 s on 4 vCPUs (Intel Xeon).", "VASP, vdW-DF2 single point, 4 runs (12 atoms): from 34 s (363 k-points, light settings) to 68 s (363 k-points, spin-polarised, light settings) on 16 vCPUs, summing to 3.7 min.", "The learned potential PET-OMat, finite-difference Hessian to precondition DFT's relaxation (12 atoms): 10 s on 4 vCPUs (Intel Xeon).", "VASP, vdW-DF2 relaxation (12 atoms, 200 k-points, 4 steps): 2.6 min on 16 vCPUs (Intel Xeon).", "VASP, vdW-DF2 single point with band energies (12 atoms, 507 k-points, bands at 114 k-points): 1.8 min on 16 vCPUs (AMD EPYC).", "Together these used 2.2 vCPU-hours."]}}